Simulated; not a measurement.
{"formula": "Tl3U2PuSe6", "space_group": "C2/m", "property": "electric field gradients and quadrupole couplings", "method": {"name": "r²SCAN+rVV10", "program": "dft", "known_error": "In our tests on 74 crystals, none a known magnet or with a U, 83 quadrupole couplings lay typically 10% from the measured ones, but small ones can be far off, and in four salts with nearly degenerate d orbitals Fe's Mössbauer splittings were mostly 1.6 to 3 times too large."}, "notes": ["The gradients are for atoms at rest. Vzz is the tensor's principal value of largest size. A site's number counts its element's sites in the structure's order.", "Spin–orbit coupling is left out, which can move the gradients at and beside Tl, U and Pu. In our tests it moved some heavy elements' by next to nothing, and Bi's in Bi₂Se₃ by over half.", "We haven't compared a gradient at Tl1 and Tl2 with measurement, so the known error doesn't cover it.", "The gradients are those of the magnetic state, whose order, uneven filling of the orbitals or slight distortion can give a site a gradient or an asymmetry that the structure's symmetry forbids. Where it makes a site's atoms differ, the largest is given.", "The remaining notes are on the crystal's structure and ground state.", "A partly filled 5f shell has several states in r²SCAN, and a calculation can end in one that is up to 0.1 eV per atom above the lowest, with another gap and another ranking of the magnetic orders.", "The ground state's moments on uranium and plutonium are the spins alone, without the orbital moments that spin–orbit coupling brings. The real moments on uranium and plutonium, and their order, may be quite different, or they may vanish.", "r²SCAN puts the filled 5f levels of uranium and plutonium too high and the empty ones too low, so the real gap may be much wider than r²SCAN's.", "r²SCAN+rVV10 can choose the wrong magnetic order, or give one to a crystal that really has none."], "caution": "Some of these results are doubtful; see the notes after them.", "values": {"sites": {"Tl1": {"Vzz_1e21_V_per_m2": -4.23, "asymmetry": 0.29}, "Tl2": {"Vzz_1e21_V_per_m2": -3.99, "asymmetry": 0.28}, "U": {"Vzz_1e21_V_per_m2": null}, "Pu": {"Vzz_1e21_V_per_m2": null}, "Se1": {"Vzz_1e21_V_per_m2": 2.71, "asymmetry": 0.34, "Vzz_axis": "at 62° to its shortest bond (to U)"}, "Se2": {"Vzz_1e21_V_per_m2": 2.68, "asymmetry": 0.25, "Vzz_axis": "at 60° to its shortest bond (to U)"}}}, "structure": {"cell": {"a": 7.325, "b": 12.675, "c": 8.107, "beta": 107.61}, "sites": [["Tl", "2a", 0, 0, 0], ["Tl", "4g", 0, 0.3335, 0], ["U", "4h", 0, 0.1666, 0.5], ["Pu", "2d", 0, 0.5, 0.5], ["Se", "4i", 0.2348, 0, 0.7107], ["Se", "8j", 0.2372, 0.3326, 0.7116]], "relaxed_in": "r²SCAN+rVV10", "starting_structure": "a calculated one from the Alexandria database"}, "ground_state": {"method": "r²SCAN+rVV10", "program": "dft", "energy_above_hull_meV_per_atom": 3, "magnetic_order": "ferromagnetic", "kind_of_order_is_decided_in_this_method": false}, "notes_on_the_results": {"notes": ["In 10²¹ V/m², Vzz comes out as +5.45 (asymmetry 0.14) at U and +1.03 (asymmetry 0.89) at Pu. That isn't given as a value, since the f shell may be partly filled, and this calculation can't be relied on for which of its orbitals are filled.", "By Löwdin's projections, Se1's p orbital along the axis of Vzz holds 1.49 electrons, and the two across it 1.52 each on average; Se2's p orbital along the axis of Vzz holds 1.49 electrons, and the two across it 1.52 each on average. These counts move charge from anions to cations, so they compare only between sites with like neighbours, and to about 0.03 electron. In our tests an imbalance of under 0.2 electron followed the gradient poorly.", "Where the asymmetry is near 1, Vzz's sign and axis say little.", "The remaining notes are on the crystal's structure and ground state.", "The magnetic order is undecided, since the states that were compared may fill their orbitals differently."]}, "run_times": {"this_property": ["r²SCAN+rVV10 single point with electric field gradients (12 atoms, 294 k-points, spin-polarised): 5.2 min on 32 vCPUs (AMD EPYC).", "r²SCAN+rVV10 single point (12 atoms, 294 k-points, spin-polarised): 9.5 min on 32 vCPUs (Intel Xeon).", "Together these used 7.9 vCPU-hours."]}}